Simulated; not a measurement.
{"formula": "BaP3", "space_group": "P2_1/c", "property": "Bader charges", "method": {"name": "r²SCAN+rVV10, with Bader's analysis of the density", "program": "our DFT code", "known_error": "In our tests on over 100 crystals, our DFT code's and VASP's mean charges of an element differed by 0.01 e in the median, and by about 0.3 e at most, in perchlorates, where our DFT code's match a calculation with all the electrons."}, "notes": ["Sites are numbered by element in the order of the structure's list, and are given only where an element's atoms differ by 0.05 e or more.", "A Bader charge is not an oxidation state: in a salt it's usually smaller, and in an alloy it also counts how the atoms share the space.", "Our own script averages the atoms' charges, and gives any maximum of the density on a bond between two like atoms of a non-metal or metalloid to those atoms.", "The remaining notes are on the crystal's structure and ground state.", "A real form can lie above another if it is made at high pressure or temperature. DFT can also misrank two forms, as r²SCAN puts rutile above anatase, and hcp Co above bcc.", "The gap in r²SCAN+rVV10 is typically 20 to 30% too narrow, by our tests."], "structure": {"cell": {"a": 6.502, "b": 7.759, "c": 8.19, "beta": 104.81}, "sites": [["Ba", "4e", 0.1894, 0.1133, 0.3027], ["P", "4e", 0.1964, 0.7281, 0.5423], ["P", "4e", 0.3098, 0.5396, 0.1865], ["P", "4e", 0.4609, 0.6311, 0.4443]], "relaxed_in": "r²SCAN+rVV10", "starting_structure": "a calculated one from the Materials Project"}, "values": {"mean_charges_e": {"Ba": 1.41, "P": -0.47}, "charges_of_unlike_sites_e": {"P1": -0.6, "P2": -0.57, "P3": -0.25}, "mean_basin_volumes_Å3": {"Ba": 26.8, "P": 24.3}}, "ground_state": {"method": "r²SCAN+rVV10", "program": "our DFT code", "energy_above_hull_meV_per_atom": 12, "magnetic_order": "none"}, "notes_on_the_results": {"notes": ["The remaining notes are on the crystal's structure and ground state.", "The crystal lies 12 meV per atom above another structure of this formula, one from the Materials Project in space group C2/m."]}, "run_times": {"this_property": ["Our DFT code, r²SCAN+rVV10 single point with Bader charges (16 atoms, 96 k-points): 12 s on 16 vCPUs (AMD EPYC)."]}}